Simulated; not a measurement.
{"formula": "RbSmCdSe3", "space_group": "Cmcm", "property": "refractive index and optical absorption", "method": {"name": "r²SCAN+rVV10 by independent particles, moved to HSE06's gap, without excitons, local fields, phonons or spin–orbit coupling", "program": "our DFT code", "known_error": "We have no test with 4f electrons held in the core, and in our tests on 54 other crystals with direct gaps over 1.2 eV, it missed the refractive index measured below the gap by 3% on average."}, "notes": ["The 4f electrons of Sm are held in the core, so every transition from or to them is missing, and the real crystal can absorb light below these onsets.", "The onsets share the error of HSE06's gap. In our tests on six semiconductors with 4f electrons in the core, HSE06's gap was narrower than the measured one, mostly an edge of absorption, by 0.35 eV on average and by up to 0.6.", "The remaining notes are on the crystal's structure and ground state.", "Sm is calculated as trivalent, with its 4f electrons held in the core, so their moment and levels are left out. Its PAW file is pslibrary's, regenerated with an added f projector that was set by agreement with VASP.", "Sm's empty 4f level may really lie below the conduction band, and narrow the gap.", "The gap in r²SCAN+rVV10 is usually too narrow, unless a real 4f level lies inside it."], "values": {"refractive_index_at_long_wavelengths": 2.34, "electronic_permittivity": 5.46, "refractive_index_at_589_nm": 2.49, "refractive_index_at_589_nm_by_polarisation": {"along a": 2.54, "along b": 2.4, "along c": 2.54}, "birefringence_at_long_wavelengths": 0.115, "birefringence_at_589_nm": 0.148, "abbe_number": 10, "onset_of_direct_absorption_at_1_per_μm_eV": 3.02, "onset_above_band_gap_eV": 0.09, "onset_of_direct_absorption_at_10_per_μm_eV": 3.38, "direct_absorption_at_589_nm_per_μm": 0, "efficiency_of_an_ideal_solar_cell_0.5_μm_thick_by_direct_absorption_percent": 4.4}, "structure": {"cell": {"a": 4.292, "b": 15.061, "c": 11.195}, "sites": [["Rb", "4c", 0, 0.2549, 0.25], ["Sm", "4a", 0, 0, 0], ["Cd", "4c", 0, 0.54, 0.25], ["Se", "4c", 0, 0.933, 0.25], ["Se", "8f", 0, 0.3715, 0.551]], "relaxed_in": "r²SCAN+rVV10", "starting_structure": "a calculated one from the Alexandria database"}, "ground_state": {"method": "r²SCAN+rVV10", "program": "our DFT code", "energy_above_hull_meV_per_atom": 18, "magnetic_order_without_4f_moments": "none"}, "notes_on_the_results": {"notes": ["Every transition is moved up by 0.47 eV, which makes the least direct gap 2.93 eV, as in HSE06. That is also its band gap.", "The transition across r²SCAN+rVV10's least direct gap, at Γ, is allowed: its Kane energy 2|p|²/m is 1.19 eV, as a mean over polarisations (3.6 along a, 0.00 along b and 0.00 along c). Another strong transition lies only 0.09 eV higher, and isn't counted.", "Some polarisation reaches 1 per μm at 2.99 eV, and at 3.10 eV all of them do, a spread of 0.11 eV. By axis, it is first reached at 3.05 eV along a, 2.99 eV along b and 3.07 eV along c.", "Up to 10 eV, the mean ε₂, smoothed by 0.1 eV, has peaks of 8.4 at 4.4 eV, 7.9 at 5.2 eV and 7.8 at 6.3 eV.", "Sunlight (AM1.5G) offers 2.3 mA/cm² above the band gap of 2.93 eV, of which a film 500 nm thick on a mirror, with no reflection at its front, absorbs 1.8. With only the radiative loss of a perfect absorber with that gap, a film's efficiency would be 4.4%."]}, "run_times": {"this_property": ["Our DFT code, HSE06 single point with band energies (12 atoms, 24 k-points, bands at 3 k-points): 93 s on 16 vCPUs (AMD EPYC).", "Our DFT code, r²SCAN+rVV10 single point with independent-particle optics (12 atoms, 81 k-points, 162 bands, k·p interpolation between the k-points): 80 s on 4 vCPUs (AMD EPYC).", "Our DFT code, r²SCAN+rVV10 single point with independent-particle optics (12 atoms, 81 k-points, 1 k-point for the optics, 33 empty bands): 27 s on 4 vCPUs (AMD EPYC).", "Together these used 32 vCPU-minutes."]}}